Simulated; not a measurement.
{"formula": "BaMg4Ge3", "space_group": "P4/mmm", "property": "shifts of the vibrations at Γ with pressure", "method": {"name": "harmonic modes at Γ, from force constants by perturbation theory in r²SCAN, in cells with 2% less and more volume, with the shape and atoms relaxed", "program": "The DFT code, with our own scripts for the modes and their slopes", "known_error": "In our only test on a metal, Sb, the slope was nearly twice the measured one, while in 14 insulators without moments, half of 62 measured slopes, all under 10 cm⁻¹ per GPa, were met within 0.4."}, "notes": ["A Grüneisen parameter is −d ln ν/d ln V, and a slope is that times the frequency over the bulk modulus, both at zero pressure and 0 K.", "In our tests, two codes' Grüneisen parameters differed by up to 0.15 for lines above 170 cm⁻¹, and mostly by up to 0.4 for those from 90 to 150, and none under 90 was compared. For a line near 90 cm⁻¹ that pressure softens fast, they were −5.9 and −4.4.", "In our tests on 20 non-magnetic metals in r²SCAN, 1.5 times the k-points along each axis changed the highest line's Grüneisen parameter by 3% or less in 18, and by 10 and 14% in the other two.", "The k-points can move a metal's low modes far: in our tests a denser mesh raised one by half in one metal, and made a large imaginary one real in another."], "caution": "Some of these results are doubtful; see the notes after them.", "structure": {"cell": {"a": 4.63, "c": 8.735}, "sites": [["Ba", "1a", 0, 0, 0], ["Mg", "4i", 0, 0.5, 0.3192], ["Ge", "1b", 0, 0, 0.5], ["Ge", "2h", 0.5, 0.5, 0.1482]], "relaxed_in": "r²SCAN", "starting_structure": "a measured one from the Crystallography Open Database"}, "values": {"highest_mode_slope_cm-1_per_GPa": 6.1, "highest_mode_gruneisen_parameter": 1.02, "least_gruneisen_parameter_of_modes_from_50_cm-1": 1.0, "modes": [{"frequency_cm-1": 79, "symmetry": "Eg", "allowed_in": "Raman", "gruneisen_parameter": 1.0, "slope_cm-1_per_GPa": 1.5, "kinetic_energy_and_motion": "Ge 73%, Mg 27%"}, {"frequency_cm-1": 88, "symmetry": "A2u", "allowed_in": "infrared", "gruneisen_parameter": 1.5, "slope_cm-1_per_GPa": 2.5, "kinetic_energy_and_motion": "Ba 65%, Ge 33%"}, {"frequency_cm-1": 91, "symmetry": "Eu", "allowed_in": "infrared", "gruneisen_parameter": 2.0, "slope_cm-1_per_GPa": 3.5, "kinetic_energy_and_motion": "Ba 69%, Ge 22%"}, {"frequency_cm-1": 106, "symmetry": "Eu", "allowed_in": "infrared", "gruneisen_parameter": 1.1, "slope_cm-1_per_GPa": 2.3, "kinetic_energy_and_motion": "Ge 89%"}, {"frequency_cm-1": 150, "symmetry": "A2u", "allowed_in": "infrared", "gruneisen_parameter": 1.2, "slope_cm-1_per_GPa": 3.6, "kinetic_energy_and_motion": "Ge 98%"}, {"frequency_cm-1": 189, "symmetry": "B2u", "allowed_in": "neither Raman nor infrared", "gruneisen_parameter": 1.36, "slope_cm-1_per_GPa": 5.0, "kinetic_energy_and_motion": "Mg 100%; stretches Mg–Ge"}, {"frequency_cm-1": 190, "symmetry": "Eg", "allowed_in": "Raman", "gruneisen_parameter": 1.55, "slope_cm-1_per_GPa": 5.7, "kinetic_energy_and_motion": "Mg 85%, Ge 15%; stretches Mg–Ge"}, {"frequency_cm-1": 193, "symmetry": "A1g", "allowed_in": "Raman", "gruneisen_parameter": 1.82, "slope_cm-1_per_GPa": 6.8, "kinetic_energy_and_motion": "Ge 88%; stretches Ge–Ge"}, {"frequency_cm-1": 215, "symmetry": "Eu", "allowed_in": "infrared", "gruneisen_parameter": 1.7, "slope_cm-1_per_GPa": 7.1, "kinetic_energy_and_motion": "Mg 69%, Ge 31%; stretches Mg–Ge"}, {"frequency_cm-1": 242, "symmetry": "B1g", "allowed_in": "Raman", "gruneisen_parameter": 1.33, "slope_cm-1_per_GPa": 6.3, "kinetic_energy_and_motion": "Mg 100%; stretches Mg–Ge"}, {"frequency_cm-1": 249, "symmetry": "A2u", "allowed_in": "infrared", "gruneisen_parameter": 1.19, "slope_cm-1_per_GPa": 5.7, "kinetic_energy_and_motion": "Mg 76%, Ge 20%; stretches Mg–Ge"}, {"frequency_cm-1": 256, "symmetry": "Eu", "allowed_in": "infrared", "gruneisen_parameter": 1.67, "slope_cm-1_per_GPa": 8.3, "kinetic_energy_and_motion": "Mg 90%; stretches Mg–Ge"}, {"frequency_cm-1": 260, "symmetry": "Eg", "allowed_in": "Raman", "gruneisen_parameter": 1.39, "slope_cm-1_per_GPa": 7.0, "kinetic_energy_and_motion": "Mg 89%; stretches Mg–Ge"}, {"frequency_cm-1": 308, "symmetry": "A1g", "allowed_in": "Raman", "gruneisen_parameter": 1.02, "slope_cm-1_per_GPa": 6.1, "kinetic_energy_and_motion": "Mg 88%; stretches Mg–Ge"}], "bulk_modulus_GPa": 52, "percent_change_of_axes_for_1_percent_of_volume": {"a": 0.32, "c": 0.36}}, "ground_state": {"method": "r²SCAN", "program": "dft", "energy_above_hull_meV_per_atom": 0, "magnetic_order": "none"}, "notes_on_the_results": {"notes": ["If it's really a metal, free electrons largely hide the infrared lines.", "A separate calculation of its harmonic spectrum, by frozen waves, found no imaginary mode at its own wavevectors."]}, "run_times": {"this_property": ["r²SCAN relaxation in a fixed cell, 5 runs (8 atoms, 486 k-points): from 7 s (2 steps) to 9 s (3 steps) on 16 vCPUs (AMD EPYC), summing to 38 s.", "r²SCAN DFPT Γ-point phonons with their ground state, 3 runs (8 atoms, 486 k-points): 5.2 to 5.9 min each on 16 vCPUs (AMD EPYC), summing to 16 min.", "Together these used 4.6 vCPU-hours."]}}